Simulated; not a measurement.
{"formula": "IrPt", "space_group": "P4/nmm", "property": "Mössbauer parameters", "of": {"nucleus": "193Ir"}, "method": {"name": "r²SCAN", "program": "dft", "known_error": "These runs use's own PAW data, which differ from the ground state's."}, "notes": ["Spin–orbit coupling is left out, which can move the gradients at and beside Ir and Pt. In our tests it moved some heavy elements' by next to nothing, and Bi's in Bi₂Se₃ by over half."], "structure": {"origin_choice": 2, "cell": {"a": 2.744, "c": 7.844}, "sites": [["Ir", "2c", 0.25, 0.25, 0.1151], ["Pt", "2c", 0.25, 0.25, 0.6329]], "relaxed_in": "r²SCAN", "starting_structure": "a calculated one from the Alexandria database"}, "values": {"sites": {"Ir": {"isomer_shift_mm_per_s": -0.09, "quadrupole_splitting_mm_per_s": -0.35, "Vzz_1e21_V_per_m2": -2.25, "asymmetry": 0, "Vzz_axis": "along c"}}}, "ground_state": {"method": "r²SCAN", "program": "dft", "energy_above_hull_meV_per_atom": 15, "magnetic_order": "none"}, "notes_on_the_results": {"notes": ["The parameters are for atoms at rest. Velocities are for the γ ray of 73 keV. The splitting has the sign of eQVzz, for the ground level's tabulated quadrupole moment Q of +751 mb (Stone, IAEA, INDC(NDS)-0833, 2021).", "At Ir, a coarser mesh of k-points changes the quadrupole splitting by 0.03 mm/s.", "By Löwdin's projections in the DFT code, Ir's d orbitals hold 7.84 electrons, and dxy + dx²−y² − (dxz + dyz)/2 − dz² is −0.02, with z along the axis of Vzz. These counts move charge from anions to cations, so they compare only between sites with like neighbours, and to about 0.03 electron. A positive imbalance makes Vzz more positive, but uneven p orbitals, which aren't counted, often outweigh it.", "The isomer shift is against Ir metal, from the density at the nucleus by a straight line that is fitted to the measured shifts of 7 sites. So few sites make the known error itself unsure, and five of them are complex ions, which we calculated in salts of our own choice."]}, "run_times": {"this_property": ["r²SCAN single point with electric field gradients (4 atoms, 16,820 k-points): 77 s on 4 vCPUs (Intel Xeon).", "r²SCAN single point with electric field gradients on a coarser k-mesh as a check (4 atoms, 6,300 k-points): 36 s on 4 vCPUs (Intel Xeon).", "r²SCAN single point (4 atoms, 3,468 k-points): 19 s on 4 vCPUs (AMD EPYC).", "Together these used 8.8 vCPU-minutes."]}}